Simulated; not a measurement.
{"material": "P4₂/mnm IrO₂(100) on I4/mcm Ta₂Ni(110)", "family": "joints between two conductors", "design": {"substrate": "Ta2Ni", "film": "IrO2", "fit": 1}, "method": "One abrupt interface between two stoichiometric slabs in vacuum, at 0 K, with the film strained to the substrate. Indices are on the axes of each space group's standard setting. Each crystal was relaxed beforehand in r²SCAN+rVV10 in VASP. The learned potential PET-MAD ranked its faces and endings, and with D3 chose the arrangement, and but for magnetic metals and some other magnets set the film's thinning and inner displacements and each slab's far face, which DFT holds as they are. r²SCAN+rVV10 in our DFT code (PAW, 480 eV, dipole correction) relaxed up to 6 Å on each side of the interface, and the same atoms of each slab alone, for up to three pairs of endings. The values are those of the pair with the highest work of separation less the cost of its two cuts, which is the potential's less what the bare slabs gain in DFT.", "check_against_measurements": {"summary": "The works were compared with published values for 30 pairs. The 6 pairs of solid elements, whose values rest on estimated surface energies, were 0.27 J/m² off (root mean square), but the 24 of a metal on a carbide, nitride or boride, mostly measured as liquid drops and then raised by 28% (the median by which the solid metals' calculated surface energies exceed their liquids' measured surface tensions), were 1.3 J/m² too high on average, and their differences hardly beat predicting none (1.15 against 1.26 J/m²). The work functions of 41 faces, nearly all of elements, were 0.31 eV off, and 0.11 eV too low on average. Works between other compounds, and the distance, are unchecked. About a fifth of the library was added after this comparison: most of its magnets, ordered alloys and semimetals, every crystal of over 24 atoms, and those with Pr, Nd or a noble gas.", "properties": {"work of separation": {"bar": "missed, with an error in a change of 1.18 J/m², against a bar of 0.45 and 1.44 for predicting no change", "least_change_taken_as_resolved": "1.45 J/m²"}, "contact potential": {"bar": "missed, with an error in a change of 0.41 eV, against a bar of 0.30 and 0.82 for predicting no change", "least_change_taken_as_resolved": "0.45 eV"}}}, "warnings": ["Nothing tests how far the two crystals would react in time, or whether this interface could be grown. Other faces, endings or oxygen contents can give very different values."], "caution": "Some of these results are doubtful; see the notes after them.", "substrate": {"formula": "Ta2Ni", "space_group": "I4/mcm", "lattice_lengths_A": [6.167, 6.167, 4.831], "face": "(110)", "cells_in_the_ending": 1, "outer_planes_before_relaxing": "Ta₂, Ta at 1.4 Å, Ni₂ at 2.2 Å, Ta at 3.0 Å", "on_the_relaxed_bare_face": "each element's outermost atom lies at a depth of 0.0 Å for Ta and 2.1 Å for Ni", "bare_work_function_eV": 3.97}, "film": {"formula": "IrO2", "space_group": "P4_2/mnm", "lattice_lengths_A": [4.47, 4.47, 3.159], "face": "(100)", "cells_in_the_ending": 1, "outer_planes_before_relaxing": "O, Ir at 0.9 Å, O at 1.7 Å, O at 2.2 Å", "on_the_relaxed_bare_face": "each element's outermost atom lies at a depth of 0.0 Å for O and 0.9 Å for Ir", "note": "The lattice lengths are the unstrained crystal's, and the bare levels the strained film's.", "bare_work_function_eV": 6.22}, "fit": "6 cells of IrO₂(100) on 4 of Ta₂Ni(110), with [010] along [1-10], in 84.3 Å² and 180 atoms; the film is strained by +2.0% and −2.5% in the plane and +0.9% along its normal", "values": {"work_of_separation_J_per_m2": 6.25, "shortest_distance_across_A": 1.9, "contact_potential_eV": 2.26}, "standard_errors": {}, "definitions": {"work_of_separation_J_per_m2": "The energy to part the interface into two relaxed slabs, with the film still strained.", "shortest_distance_across_A": "The shortest distance between an atom of the substrate and one of the film.", "contact_potential_eV": "The film's work function less the substrate's, on the bare faces that join."}, "search": ["the learned potential PET-MAD, with D3's dispersion, relaxed 30 placings of 3 pairs of endings, and has a work of separation of 5.65 J/m² for this one", "Ta₂Ni ends, before relaxing and in one cell of its face, in Ta₂, Ta at 1.4 Å, Ni₂ at 2.2 Å, Ta at 3.0 Å", "IrO₂ ends, before relaxing and in one cell of its face, in O, Ir at 0.9 Å, O at 1.7 Å, O at 2.2 Å"], "other_endings": ["in the same DFT with Ta₂Ni ending in Ta, Ni₂ at 0.8 Å, Ta at 1.6 Å, Ta₂ at 3.0 Å, which ranks 1.17 J/m² behind: contact potential +2.23 eV and work of separation 5.06 J/m², with a bare work function of 4.00 eV for Ta₂Ni and O–Ta nearest across (its joined cell's furthest atom, of O, moved 2.00 Å; less sure, for a rearranged joined cell and the start of a reaction or of mixing)", "in the same DFT with Ta₂Ni ending in Ni₂, Ta at 0.8 Å, Ta₂ at 2.2 Å, which ranks 1.81 J/m² behind: contact potential +1.86 eV and work of separation 4.61 J/m², with a bare work function of 4.36 eV for Ta₂Ni and O–Ni nearest across (its joined cell's furthest atom, of O, moved 0.27 Å)"], "bonding": "shortest distance across 1.90 Å (O–Ta, the film's atom first); contacts within 1.17 times their covalent radii and 0.7 Å of both atoms' shortest: O–Ta 23.7 per nm² at 1.90–2.23 Å, Ir–Ta 7.1 per nm² at 2.62–2.69 Å", "structure": {"cell_A": [[0.0, 8.721, 0.0], [-9.663, 0.0, 0.0], [0.0, 0.0, 40.32]], "symbols": "Ta Ni Ni Ta Ta Ta Ta Ni Ni Ta Ta Ta Ta Ni Ni Ta Ta Ta Ta Ni Ni Ta Ta Ta Ta Ni Ni Ta Ta Ta Ta Ni Ni Ta Ta Ta Ta Ni Ni Ta Ta Ta Ta Ni Ni Ta Ta Ta Ta Ni Ni Ta Ta Ta Ta Ni Ni Ta Ta Ta Ta Ni Ni Ta Ta Ta Ta Ni Ni Ta Ta Ta O Ir O O Ir O O Ir O O Ir O O Ir O O Ir O O Ir O O Ir O O Ir O O Ir O O Ir O O Ir O O Ir O O Ir O O Ir O O Ir O O Ir O O Ir O O Ir O O Ir O O Ir O O Ir O O Ir O O Ir O O Ir O O Ir O O Ir O O Ir O O Ir O O Ir O O Ir O O Ir O O Ir O O Ir O O Ir O O Ir O", "substrate_atoms": 72, "positions_from_the_learned_potential_A": [[-4.83, 6.54, 7.38], [-1.21, 0.0, 7.83], [-3.63, 0.0, 7.83], [-2.42, 6.54, 8.71], [-4.84, 7.93, 10.04], [-4.83, 5.16, 10.04], [-2.42, 6.54, 11.42], [-3.62, 8.72, 12.19], [-1.21, 8.72, 12.19], [-4.83, 6.54, 12.98], [-2.43, 7.93, 14.35], [-2.42, 5.18, 14.33], [-4.86, 6.52, 15.76], [-1.2, 0.01, 16.46], [-3.68, 8.71, 16.51], [-2.46, 6.66, 17.43], [-4.79, 7.85, 18.96], [-4.71, 5.07, 18.45], [-2.42, 2.18, 7.38], [-8.46, 4.36, 7.83], [-1.21, 4.36, 7.83], [-0.0, 2.18, 8.71], [-2.42, 3.57, 10.04], [-2.42, 0.8, 10.04], [-9.66, 2.18, 11.42], [-1.21, 4.36, 12.19], [-8.45, 4.36, 12.19], [-2.42, 2.18, 12.98], [-9.65, 3.58, 14.35], [-9.66, 0.82, 14.33], [-2.44, 2.19, 15.77], [-8.4, 4.35, 16.51], [-1.22, 4.37, 16.46], [-9.62, 2.3, 17.43], [-2.27, 3.65, 18.71], [-2.44, 0.88, 18.39], [-0.0, 6.54, 7.38], [-6.04, 0.0, 7.83], [-8.46, 0.0, 7.83], [-7.25, 6.54, 8.71], [-0.0, 7.93, 10.04], [-0.0, 5.16, 10.04], [-7.25, 6.54, 11.42], [-8.45, 8.72, 12.19], [-6.04, 8.72, 12.19], [-0.0, 6.54, 12.98], [-7.23, 7.93, 14.37], [-7.24, 5.17, 14.35], [-9.64, 6.55, 15.77], [-6.01, 8.68, 16.57], [-8.49, 8.68, 16.46], [-7.19, 6.57, 17.58], [-0.15, 8.0, 18.71], [-9.64, 5.24, 18.39], [-7.25, 2.18, 7.38], [-3.63, 4.36, 7.83], [-6.04, 4.36, 7.83], [-4.83, 2.18, 8.71], [-7.25, 3.57, 10.04], [-7.25, 0.8, 10.04], [-4.83, 2.18, 11.42], [-6.04, 4.36, 12.19], [-3.62, 4.36, 12.19], [-7.25, 2.18, 12.98], [-4.85, 3.57, 14.37], [-4.84, 0.81, 14.35], [-7.22, 2.16, 15.76], [-3.59, 4.31, 16.47], [-6.07, 4.31, 16.57], [-4.89, 2.2, 17.6], [-7.3, 3.49, 18.96], [-7.38, 0.7, 18.45], [-9.28, 7.7, 32.94], [-1.23, 8.27, 31.98], [-9.28, 0.47, 31.15], [-1.22, 7.03, 30.53], [-9.27, 6.14, 29.72], [-1.22, 0.93, 28.87], [-9.27, 7.47, 28.29], [-1.22, 8.32, 27.44], [-9.27, 0.43, 26.6], [-1.22, 6.98, 26.03], [-9.27, 6.12, 25.18], [-1.22, 0.89, 24.39], [-9.28, 7.42, 23.72], [-1.25, 8.32, 22.93], [-9.28, 0.58, 22.2], [-1.33, 7.09, 21.38], [-9.39, 6.22, 20.68], [-1.12, 0.61, 19.98], [-9.28, 3.34, 32.94], [-1.23, 3.91, 31.98], [-9.28, 4.83, 31.15], [-1.22, 2.67, 30.53], [-9.27, 1.78, 29.72], [-1.22, 5.29, 28.87], [-9.27, 3.11, 28.29], [-1.22, 3.96, 27.44], [-9.27, 4.79, 26.6], [-1.22, 2.61, 26.03], [-9.27, 1.76, 25.19], [-1.22, 5.25, 24.38], [-9.25, 3.05, 23.73], [-1.19, 3.96, 22.93], [-9.26, 4.86, 22.2], [-1.11, 2.73, 21.38], [-9.18, 1.76, 20.52], [-1.32, 4.97, 19.98], [-2.83, 7.7, 32.94], [-4.45, 8.27, 31.98], [-2.84, 0.47, 31.15], [-4.44, 7.03, 30.53], [-2.83, 6.14, 29.72], [-4.44, 0.93, 28.87], [-2.83, 7.47, 28.29], [-4.44, 8.32, 27.44], [-2.83, 0.43, 26.6], [-4.44, 6.98, 26.03], [-2.83, 6.12, 25.19], [-4.44, 0.86, 24.41], [-2.85, 7.41, 23.73], [-4.46, 8.34, 22.92], [-2.85, 0.5, 22.21], [-4.56, 7.28, 21.11], [-2.93, 6.12, 20.52], [-4.26, 0.97, 19.62], [-2.83, 3.34, 32.94], [-4.45, 3.91, 31.98], [-2.84, 4.83, 31.15], [-4.44, 2.67, 30.53], [-2.83, 1.78, 29.72], [-4.44, 5.29, 28.87], [-2.83, 3.11, 28.29], [-4.44, 3.96, 27.44], [-2.83, 4.79, 26.6], [-4.44, 2.61, 26.03], [-2.83, 1.76, 25.19], [-4.44, 5.26, 24.38], [-2.82, 3.06, 23.72], [-4.43, 3.98, 22.92], [-2.82, 4.94, 22.2], [-4.36, 2.75, 21.34], [-2.71, 1.85, 20.67], [-4.56, 4.96, 20.32], [-6.05, 7.7, 32.94], [-7.67, 8.27, 31.98], [-6.06, 0.47, 31.15], [-7.66, 7.03, 30.53], [-6.05, 6.14, 29.72], [-7.66, 0.93, 28.87], [-6.05, 7.47, 28.29], [-7.66, 8.32, 27.44], [-6.05, 0.43, 26.6], [-7.66, 6.98, 26.03], [-6.05, 6.12, 25.18], [-7.66, 0.9, 24.38], [-6.07, 7.42, 23.72], [-7.68, 8.34, 22.92], [-6.02, 0.61, 22.24], [-7.75, 7.11, 21.34], [-6.17, 6.16, 20.52], [-7.54, 0.6, 20.32], [-6.05, 3.34, 32.94], [-7.67, 3.91, 31.98], [-6.06, 4.83, 31.15], [-7.66, 2.67, 30.53], [-6.05, 1.78, 29.72], [-7.66, 5.29, 28.87], [-6.05, 3.11, 28.29], [-7.66, 3.96, 27.44], [-6.05, 4.79, 26.6], [-7.66, 2.61, 26.03], [-6.05, 1.76, 25.18], [-7.67, 5.22, 24.41], [-6.03, 3.07, 23.72], [-7.64, 3.98, 22.92], [-6.08, 4.97, 22.24], [-7.55, 2.92, 21.1], [-5.93, 1.8, 20.53], [-7.83, 5.33, 19.62]], "relaxed_positions_A": [[-4.83, 6.54, 7.38], [-1.21, 0.0, 7.83], [-3.63, 0.0, 7.83], [-2.42, 6.54, 8.71], [-4.84, 7.93, 10.04], [-4.83, 5.16, 10.04], [-2.42, 6.54, 11.42], [-3.62, 8.72, 12.19], [-1.21, 8.72, 12.19], [-4.83, 6.54, 12.98], [-2.44, 7.93, 14.37], [-2.39, 5.17, 14.35], [-4.85, 6.56, 15.77], [-1.25, -0.0, 16.53], [-3.63, 8.72, 16.62], [-2.44, 6.55, 17.39], [-4.91, 8.0, 18.82], [-4.78, 5.08, 18.43], [-2.42, 2.18, 7.38], [-8.46, 4.36, 7.83], [-1.21, 4.36, 7.83], [-0.0, 2.18, 8.71], [-2.42, 3.57, 10.04], [-2.42, 0.8, 10.04], [-9.66, 2.18, 11.42], [-1.21, 4.36, 12.19], [-8.45, 4.36, 12.19], [-2.42, 2.18, 12.98], [-9.64, 3.57, 14.37], [-9.68, 0.81, 14.35], [-2.43, 2.15, 15.79], [-8.45, 4.36, 16.63], [-1.17, 4.36, 16.53], [-9.64, 2.19, 17.39], [-2.39, 3.53, 18.54], [-2.39, 0.83, 18.79], [-0.0, 6.54, 7.38], [-6.04, 0.0, 7.83], [-8.46, 0.0, 7.83], [-7.25, 6.54, 8.71], [-0.0, 7.93, 10.04], [-0.0, 5.16, 10.04], [-7.25, 6.54, 11.42], [-8.45, 8.72, 12.19], [-6.04, 8.72, 12.19], [0.0, 6.54, 12.98], [-7.23, 7.92, 14.34], [-7.26, 5.16, 14.39], [-9.65, 6.51, 15.79], [-6.03, 8.68, 16.53], [-8.49, 8.7, 16.43], [-7.29, 6.53, 17.6], [-0.02, 7.89, 18.54], [-9.69, 5.19, 18.79], [-7.25, 2.18, 7.38], [-3.63, 4.36, 7.83], [-6.04, 4.36, 7.83], [-4.83, 2.18, 8.71], [-7.25, 3.57, 10.04], [-7.25, 0.8, 10.04], [-4.83, 2.18, 11.42], [-6.04, 4.36, 12.19], [-3.62, 4.36, 12.19], [-7.25, 2.18, 12.98], [-4.84, 3.56, 14.34], [-4.82, 0.8, 14.39], [-7.22, 2.2, 15.78], [-3.59, 4.34, 16.43], [-6.05, 4.32, 16.53], [-4.78, 2.17, 17.6], [-7.17, 3.64, 18.82], [-7.3, 0.72, 18.43], [-9.26, 8.19, 32.79], [-1.21, 8.76, 31.83], [-9.27, 0.96, 31.0], [-1.21, 7.52, 30.37], [-9.26, 6.63, 29.57], [-1.21, 1.41, 28.72], [-9.26, 7.96, 28.14], [-1.21, 8.8, 27.29], [-9.26, 0.92, 26.45], [-1.21, 7.46, 25.88], [-9.26, 6.61, 25.05], [-1.22, 1.4, 24.21], [-9.25, 7.94, 23.62], [-1.17, 8.78, 22.74], [-9.23, 1.06, 22.04], [-1.62, 7.99, 20.01], [-9.87, 6.95, 21.05], [-0.39, 1.09, 19.15], [-9.26, 3.83, 32.79], [-1.21, 4.4, 31.83], [-9.27, 5.32, 31.0], [-1.21, 3.16, 30.37], [-9.26, 2.27, 29.57], [-1.21, 5.77, 28.72], [-9.26, 3.6, 28.14], [-1.21, 4.44, 27.29], [-9.26, 5.28, 26.45], [-1.21, 3.1, 25.88], [-9.26, 2.26, 25.02], [-1.19, 5.76, 24.21], [-9.27, 3.53, 23.53], [-1.25, 4.42, 22.74], [-9.28, 5.28, 21.88], [-0.8, 3.63, 20.01], [-8.92, 2.29, 20.23], [-2.03, 5.45, 19.15], [-2.82, 8.19, 32.79], [-4.43, 8.76, 31.83], [-2.82, 0.96, 31.0], [-4.43, 7.52, 30.37], [-2.82, 6.63, 29.57], [-4.43, 1.41, 28.72], [-2.82, 7.96, 28.14], [-4.43, 8.8, 27.29], [-2.82, 0.92, 26.45], [-4.43, 7.46, 25.88], [-2.82, 6.62, 25.02], [-4.4, 1.36, 24.26], [-2.81, 7.89, 23.53], [-4.45, 8.82, 22.78], [-2.8, 0.92, 21.88], [-4.73, 7.73, 21.03], [-3.16, 6.64, 20.23], [-4.3, 1.07, 19.45], [-2.82, 3.83, 32.79], [-4.43, 4.4, 31.83], [-2.82, 5.32, 31.0], [-4.43, 3.16, 30.37], [-2.82, 2.27, 29.57], [-4.43, 5.77, 28.72], [-2.82, 3.6, 28.14], [-4.43, 4.44, 27.29], [-2.82, 5.28, 26.45], [-4.43, 3.1, 25.88], [-2.82, 2.25, 25.05], [-4.44, 5.77, 24.23], [-2.83, 3.58, 23.62], [-4.42, 4.47, 22.8], [-2.84, 5.42, 22.03], [-4.19, 3.07, 21.37], [-2.21, 2.58, 21.06], [-4.68, 5.36, 20.31], [-6.04, 8.19, 32.79], [-7.66, 8.76, 31.83], [-6.04, 0.96, 31.0], [-7.65, 7.52, 30.37], [-6.04, 6.63, 29.57], [-7.65, 1.41, 28.72], [-6.04, 7.96, 28.14], [-7.65, 8.8, 27.29], [-6.04, 0.92, 26.45], [-7.65, 7.46, 25.88], [-6.04, 6.62, 25.04], [-7.64, 1.41, 24.23], [-6.05, 7.94, 23.61], [-7.66, 8.83, 22.8], [-5.99, 1.11, 22.18], [-7.89, 7.43, 21.37], [-6.35, 6.54, 20.44], [-7.4, 1.0, 20.31], [-6.04, 3.83, 32.79], [-7.66, 4.4, 31.83], [-6.04, 5.32, 31.0], [-7.65, 3.16, 30.37], [-6.04, 2.27, 29.57], [-7.65, 5.77, 28.72], [-6.04, 3.6, 28.14], [-7.65, 4.44, 27.29], [-6.04, 5.28, 26.45], [-7.65, 3.1, 25.88], [-6.04, 2.26, 25.04], [-7.68, 5.72, 24.26], [-6.03, 3.58, 23.61], [-7.63, 4.46, 22.78], [-6.09, 5.47, 22.18], [-7.35, 3.37, 21.02], [-5.72, 2.18, 20.44], [-7.77, 5.43, 19.45]], "largest_force_eV_per_A": 0.079}, "notes_on_the_results": {"warnings": ["The joined cell has rearranged, moving an atom of O in IrO₂ by 1.5 Å, and another search could end elsewhere.", "The crystals have begun to react or mix, and the values include that. These atoms have lost at least half of their shortest bonds to their own crystal, and are bonded to the other: 4 O of IrO₂ (from Ir to Ta)."]}, "run_times": ["structure search with the learned potential PET-MAD and D3 (180 atoms): 322 s on 16 vCPUs (Intel Xeon).", "r²SCAN+rVV10 relaxation of a slab in our DFT code, 7 runs (72 to 180 atoms): 142 to 2,198 s each on 16 vCPUs (Intel Xeon).", "r²SCAN+rVV10 single point of a slab in our DFT code, 3 runs (180 atoms): 301 to 406 s each on 60 vCPUs (Intel Xeon).", "r²SCAN+rVV10 single point of a slab in our DFT code, 4 runs (72 to 108 atoms): 86 to 133 s each on 16 vCPUs (AMD EPYC, Intel Xeon)."]}